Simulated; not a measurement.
{"formula": "SbO2", "space_group": "C2/c", "property": "surface energy and band edges", "of": {"face": "(1 1 -1)", "termination": "O (out of SbO), with Sb (out of SbO) at 0.26 Å and O at 0.90 Å beneath it as cut"}, "method": {"name": "r²SCAN on a slab, with HSE06 for the band edges that are marked so", "program": "dft", "known_error": "In our tests on ten faces, ionisation energies were on average 0.4 eV off in HSE06 and 0.8 in r²SCAN, and up to 1.1 and 1.7 too low (MgO), and seven faces' affinities 0.3 and 0.4 eV off on average, and up to 0.9 and 1.2; the surface energy is untested."}, "notes": ["The cut isn't flat, but goes round some atoms.", "The cut breaks 9.3 Sb–O (1.97 to 2.21 Å) bonds per nm², for the two new faces together.", "The slab is bare and stoichiometric. A learned potential (PET-OMat) chose its cut and starting positions, from which r²SCAN relaxed it, with its middle held. A reconstruction may have been missed.", "The values leave out spin–orbit coupling.", "The remaining notes are on the crystal's structure and ground state.", "The gap in r²SCAN is typically 20 to 30% too narrow, by our tests."], "caution": "Some of these results are doubtful; see the notes after them.", "structure": {"cell": {"a": 12.127, "b": 4.864, "c": 5.406, "beta": 104.21}, "sites": [["Sb", "4c", 0.25, 0.25, 0], ["Sb", "4e", 0, 0.2124, 0.25], ["O", "8f", 0.0938, 0.0876, 0.9657], ["O", "8f", 0.1924, 0.4483, 0.6761]], "relaxed_in": "r²SCAN", "starting_structure": "a measured one from the Crystallography Open Database", "slab": {"atoms": 60, "thickness_A": 17.9, "surface_cell": {"a": 6.53, "b": 7.27, "gamma": 65.3}}}, "values": {"surface_energy_J_per_m2": 0.7, "ionisation_energy_eV": 6.46, "electron_affinity_eV": 3.64, "ionisation_energy_hse06_eV": 6.91, "electron_affinity_hse06_eV": 3.4, "gap_at_face_eV": 2.82, "tensile_surface_stress_averaged_over_directions_N_per_m": 0.0, "outer_atoms_move_out_from_slab_middle_A": {"O": -0.02}}, "ground_state": {"method": "r²SCAN", "program": "dft", "energy_above_hull_meV_per_atom": 0, "magnetic_order": "none"}, "notes_on_the_results": {"notes": ["Relaxing forms new Sb–O bonds of 1.99 Å in place of severed ones.", "The surface stress isn't converged with thickness: a thinner slab gives -0.2 N/m."]}, "run_times": {"this_property": ["The learned potential PET-OMat, first guess at the structure, which DFT may not use (12 atoms): 12 s on 4 vCPUs (AMD EPYC).", "The learned potential PET-OMat, screening and relaxations of candidate slabs, 3 runs (at most 128 atoms): from 72 s (1 face) to 10 min (13 faces) on 16 vCPUs (AMD EPYC), summing to 13 min.", "r²SCAN relaxation in a fixed cell, 6 runs (cell with vacuum): from 14 s (24 atoms, 12 k-points, 8 steps) to 38 s (48 atoms, 9 k-points, 8 steps) on 16 vCPUs (AMD EPYC), summing to 2.8 min.", "r²SCAN single point, 6 runs (cell with vacuum): from 9 s (24 atoms, 20 k-points) to 44 s (72 atoms, 12 k-points) on 16 vCPUs (AMD EPYC), summing to 2.0 min.", "r²SCAN single point, 6 runs: from 8 s (12 atoms, 100 k-points) to 24 s (48 atoms, 4 k-points, cell with vacuum) on 4 vCPUs (AMD EPYC), summing to 87 s.", "r²SCAN single point with band energies, 3 runs (cell with vacuum): from 31 s (36 atoms, 20 k-points, bands at 38 k-points) to 66 s (72 atoms, 12 k-points, bands at 20 k-points) on 16 vCPUs (AMD EPYC), summing to 2.3 min.", "r²SCAN single point with band energies, 2 runs (12 atoms, bands at 1 k-point): 6 s (48 k-points) and 7 s (60 k-points) on 4 vCPUs (AMD EPYC).", "HSE06 single point with band energies (12 atoms, 60 k-points, bands at 3 k-points): 22 s on 16 vCPUs (AMD EPYC).", "HSE06 single point, 3 runs (cell with vacuum): from 2.2 min (24 atoms, 9 k-points) to 12 min (48 atoms, 4 k-points) on 16 vCPUs (AMD EPYC), summing to 18 min.", "Together these used 11 vCPU-hours.", "These runs were for 3 cuts of its faces together."]}}